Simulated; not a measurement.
{"formula": "Tl4OIF", "space_group": "P2_1/m", "property": "orbital make-up of the electronic states", "method": {"name": "r²SCAN+rVV10, with Löwdin's projections of the states", "program": "our DFT code", "known_error": "In our tests on 61 crystals, our DFT code and VASP agreed within 0.05 eV on a centre and 1 point on a share nine times in ten, but another choice of orbitals often changes a share by 10 to 60% of itself, and typically moves a centre by 0.1 eV, or by 0.3 for an early metal's d and 0.7 for a metal's p."}, "notes": ["Our DFT code projects the states on free atoms' orbitals, made orthogonal by Löwdin's method, and our own script averages over energy, so counts and shares are approximate.", "A shell's centre is the mean energy of the middle 80% of its filled states, over all its element's atoms, and its marks are the means around their 10% and 90% points. Its count includes its share of the bonds, so a formally empty shell has one too.", "What a shell has below the lowest energy that is counted, as in the 2s bands of N, O and F, is left out, so its count can be short.", "Energies are from the valence-band top, and states are counted down to −12 eV, or −17 for Tl 6s. A shell may have gaps between its marks, so its centre is a mean and needn't be a level. Weight in a distant band can pull a mark far out, and the centre too.", "The shares of the highest filled and the lowest empty state are means over any states that are degenerate with them. Those within 0.3 eV can differ, since a flatter band nearby can outweigh that state.", "The rest of the states lies in shells that aren't named, such as most elements' outer s, or in no orbital, as between the atoms.", "These states are calculated without spin–orbit coupling, which would split I 5p and Tl 6p.", "The remaining notes are on the crystal's structure and ground state.", "The gap in r²SCAN+rVV10 is typically 20 to 30% too narrow, by our tests.", "With spin–orbit coupling a gap in r²SCAN+rVV10 is usually too narrow, so it needn't be nearer the real one than the gap without."], "caution": "The crystal's structure or ground state is in some doubt; see the notes after the results.", "structure": {"cell": {"a": 6.527, "b": 7.089, "c": 9.096, "beta": 105.01}, "sites": [["Tl", "2e", 0.0376, 0.25, 0.4534], ["Tl", "2e", 0.1689, 0.25, 0.8795], ["Tl", "4f", 0.4298, 0.5038, 0.2932], ["O", "2e", 0.3235, 0.25, 0.6624], ["I", "2e", 0.7161, 0.25, 0.0459], ["F", "2e", 0.8177, 0.25, 0.6383]], "relaxed_in": "r²SCAN+rVV10", "starting_structure": "a calculated one from the Alexandria database"}, "values": {"filled_shells": {"Tl 6s": {"electrons_per_atom": 1.7, "centre_eV": -3.87, "lower_mark_eV": -5.7, "upper_mark_eV": -0.5}, "Tl 6p": {"electrons_per_atom": 0.8, "centre_eV": -2.65, "lower_mark_eV": -6.0, "upper_mark_eV": -0.5}, "O 2p": {"electrons_per_atom": 4.9, "centre_eV": -1.92, "lower_mark_eV": -5.5, "upper_mark_eV": -0.4}, "I 5p": {"electrons_per_atom": 5.2, "centre_eV": -1.62, "lower_mark_eV": -3.6, "upper_mark_eV": -0.4}, "F 2p": {"electrons_per_atom": 5.6, "centre_eV": -3.72, "lower_mark_eV": -5.5, "upper_mark_eV": -2.4}}, "shares_within_0.3_eV_of_the_valence_band_top_percent": {"I 5p": 34, "O 2p": 27, "Tl 6s": 27, "Tl 6p": 8, "F 2p": 3, "the rest": 2}, "shares_within_0.3_eV_of_the_conduction_band_bottom_percent": {"Tl 6p": 82, "O 2p": 7, "Tl 6s": 4, "F 2p": 3, "I 5p": 1, "the rest": 3}, "shares_of_the_highest_filled_state_percent": {"I 5p": 52, "O 2p": 21, "Tl 6s": 20, "Tl 6p": 4, "F 2p": 2, "the rest": 2}, "shares_of_the_lowest_empty_state_percent": {"Tl 6p": 86, "O 2p": 4, "Tl 6s": 3, "F 2p": 2, "the rest": 4}}, "ground_state": {"method": "r²SCAN+rVV10", "program": "our DFT code", "energy_above_hull_meV_per_atom": 70, "magnetic_order": "none"}, "notes_on_the_results": {"notes": ["The remaining notes are on the crystal's structure and ground state.", "The crystal's strongest bonds, judged by their lengths, formed layers before its relaxation, and now form a three-dimensional network."]}, "run_times": {"this_property": ["Our DFT code, r²SCAN+rVV10 single point with density of states (14 atoms, 48 k-points, 504-point k-mesh for the density of states): 23 s on 16 vCPUs (AMD EPYC)."]}}